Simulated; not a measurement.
{"property": "hyperfine couplings of a paramagnetic defect, as ESR and ENDOR would see them", "host": "quartz-type GeO₂", "formula": "GeO2", "defect": "Si on a site of Ge next to Y on a site of Ge", "symbol": "Si_Ge–Y_Ge", "charge": 0, "spin_S": "1/2", "method": "Every coupling is calculated by DFT, and not measured, in the plane-wave PAW program VASP 6.6.1 (a patched build), with the tensors as in Szász, Hornos, Marsman and Gali (Phys. Rev. B 88, 075202). Each is under its method's name: the screened hybrid HSE06; DD-PBE0, an unscreened hybrid with a share of 1/ε∞ = 0.339 of exact exchange (with ε∞ from r²SCAN in our DFT code); the meta-GGA r²SCAN; or the GGA PBEsol. With less exact exchange a trapped carrier tends to spread further. The cell has 126 sites, on r²SCAN's lattice from our DFT code, with the Γ point alone, a cutoff of 400 eV and the PAW files Ge_d_GW, O, Si_GW and Y_sv. The starting structure and the spin came from an earlier search over sites, shapes and spins, in r²SCAN and HSE06 in our DFT code. HSE06 relaxed it at that spin, aiming at forces under 0.05 eV/Å. Each method was then made self-consistent at that one structure and spin, from HSE06's orbitals. The contact term includes VASP's perturbative term for the core's polarisation at O, which VASP finds with a GGA's potential in every method. It leaves out the frozen core's polarisation at Ge, Si and Y. The calculation is scalar-relativistic, with no spin–orbit coupling, and so has no g shift and no orbital term. It has no vibrations either. Nuclear spins, moments and abundances are from EasySpin's table, after Stone (IAEA INDC(NDS)-0658 and 0650).", "lab_check": "For nuclei other than transition-metal guests' own, the method passed its check against 73 measured couplings of 45 centres: HSE06's median error in a coupling's size was 7%, with 65 within 30%. DD-PBE0's was 7%, r²SCAN's 10% and PBEsol's 19%. HSE06's median error in 16 measured quadrupole couplings' sizes was 8%, and 58 of 71 centres had the point group of their source's model. Signs weren't checked, and many of the measured values were read from abstracts or from others' tables. Another 8 measured centres have no finished calculation.", "known_error": "In tests in HSE06 on a few centres, the largest coupling of the atom with the most spin changed by up to 7% in a cell twice as large (5 centres, in SiC, AlN, Si₃N₄ and HfO₂), by up to 3% with a higher cutoff and finer grids (9 centres), and by under 1% when relaxed further (10). In the first two of those tests, weaker couplings changed by up to 11% and 6%. All of those were at the Γ point. For five more centres in smaller cells of InGaZnO₄, In₂O₃ and ZnO, three of them at a mean-value point, the higher cutoff and finer grids changed none by over 4%. In narrower gaps the spin reaches further, and the errors are larger: for Se⁺ in Si, in PBEsol, 512 sites on a mesh changed the nearest Si's coupling by about 20%, and a weaker one by over a factor of two. Each PAW file was tested on a few small radicals or free ions, against all-electron X2C in PySCF in the same functional, with the coupling's operator by our own code. Each isotope below has VASP's error in a for the worst test with s-like spin, and for the worst with pure p or d spin, whose a comes from polarisation alone, where there was such a test. Those errors are percentages of the all-electron HSE06 value, and a positive one lies on the side away from zero. With p or d spin, much of r²SCAN's and PBEsol's difference from HSE06 in a is this error in the core's treatment, so b and the atoms' spins compare the functionals more fairly. The field gradients weren't tested in that way. Quadrupole couplings of B, Zn, Ga, Ge and In may be somewhat off. Searching 61 defects again, with three times the random moves, found a lower state at 7 of their 183 stable charges (4%).", "definitions": "Couplings are for H = S·A·I, with the state's whole spin S, and include the sign of the isotope's magnetic moment. The isotropic part a is the contact term. The axial part b is half of the dipolar principal value of largest size, so an axial tensor has a + 2b along its axis and a − b across it. At g = 2, 28.0 MHz splits a line by 1 mT. Vzz is the electric field gradient's principal value of largest size, and η is |Vxx − Vyy|/|Vzz|. In the methods other than HSE06, b and Vzz are from the principal values whose axes lie nearest to HSE06's. An atom's spin is the net spin, in electrons, of all the space that is nearer to it than to any other atom, so a vacancy's is shared among its neighbours. The parts by angular momentum are those within its PAW sphere, which misses much of a diffuse orbital and can take in some of a neighbour's. Places are in Å from the defect's middle. They and the axes are in the Cartesian frame of the primitive cell below. A small v is a vacancy.", "notes": ["The search met a lower state, at this charge or another, in which the host had rearranged further or another defect had formed. That state wasn't taken as a start."], "structure_in_HSE06": {"in_words": "One Si lies 0.33 Å from a 4-fold site of Ge, with 4 O at 1.58 to 1.64 Å. One Y lies 0.92 Å from a 4-fold site of Ge, with 6 O at 2.04 to 3.06 Å. Those two atoms are 3.51 Å apart.", "atoms_as_element_x_y_z_spin": ["Si -0.14 1.18 -1.29 0.00", "Y 0.14 -1.18 1.29 -0.01", "O -0.46 0.17 -0.12 0.01", "O -0.86 0.67 -2.66 0.00", "O 1.44 1.32 -1.68 0.00", "O -0.66 2.65 -0.77 0.00", "O -0.40 -3.18 1.36 0.00", "O 1.96 -0.98 2.28 0.04", "O 1.77 -1.82 -0.46 0.93"]}, "spin_on_all_atoms_by_element": {"HSE06": {"Ge": -0.01, "O": 1.02, "Si": 0.0, "Y": -0.01}, "DD-PBE0": {"Ge": -0.01, "O": 1.01, "Si": 0.0, "Y": -0.01}, "r²SCAN": {"Ge": -0.01, "O": 1.02, "Si": 0.0, "Y": -0.01}, "PBEsol": {"Ge": -0.01, "O": 1.02, "Si": 0.0, "Y": -0.01}}, "isotopes": {"⁸⁹Y": {"I": "1/2", "γ/2π_MHz/T": -2.095, "natural_abundance_percent": 100.0, "tests_on_radicals": {"with pure d spin": "none", "with s-like spin": {"all_electron_a_in_HSE06_MHz": -782, "VASP's_error_percent": {"HSE06": 3, "r²SCAN": 4, "PBEsol": 3}}, "VASP's_error_in_b_in_HSE06_percent": 8}}, "²⁹Si": {"I": "1/2", "γ/2π_MHz/T": -8.465, "natural_abundance_percent": 4.6832, "tests_on_radicals": {"with s-like spin": {"all_electron_a_in_HSE06_MHz": -416, "VASP's_error_percent": {"HSE06": 1, "r²SCAN": -5, "PBEsol": 2}}, "with pure p spin": {"all_electron_a_in_HSE06_MHz": -145, "VASP's_error_percent": {"HSE06": 3, "r²SCAN": -15, "PBEsol": 8}}, "VASP's_error_in_b_in_HSE06_percent": -1}}, "¹⁷O": {"I": "5/2", "γ/2π_MHz/T": -5.774, "Q_barn": -0.0256, "natural_abundance_percent": 0.038, "tests_on_radicals": {"with s-like spin": {"all_electron_a_in_HSE06_MHz": -275, "VASP's_error_percent": {"HSE06": 3, "r²SCAN": 15, "PBEsol": 6}}, "with pure p spin": {"all_electron_a_in_HSE06_MHz": -58.8, "VASP's_error_percent": {"HSE06": 5, "r²SCAN": 69, "PBEsol": 19}}, "VASP's_error_in_b_in_HSE06_percent": 2}}, "⁷³Ge": {"I": "9/2", "γ/2π_MHz/T": -1.49, "Q_barn": -0.19, "natural_abundance_percent": 7.73, "tests_on_radicals": {"with s-like spin": {"all_electron_a_in_HSE06_MHz": -209, "VASP's_error_percent": {"HSE06": -3, "r²SCAN": -4, "PBEsol": 0}}, "with pure p spin": {"all_electron_a_in_HSE06_MHz": -60.2, "VASP's_error_percent": {"HSE06": -12, "r²SCAN": -18, "PBEsol": 1}}, "VASP's_error_in_b_in_HSE06_percent": -1}}}, "about_the_shells": "No symmetry was imposed on the runs. The approximate point group has those of the crystal's operations that keep the nearby atoms within 0.07 Å (0.2 Å in a flexible network, if its bonds match), and the main spins and their couplings within 15%, in HSE06 or on a mesh if one was run. Spins and tensors are averaged over it, since the supercell and its k-point often have less symmetry than the defect. Where they split like nuclei by more than that, the group found is too low. A shell is the nuclei of one element that lie about as far from the defect's middle and whose principal values match within about 5% of the largest, by symmetry or by chance. Its values are their mean, and its place, neighbours and axis are those of one of them. Only the defect's own atoms, those with the most spin and the most strongly coupled are given, and none that lies nearly as close to the defect's image in the next cell. The values are for one frozen structure, whose spin can be gathered on fewer atoms than ESR finds. A real centre that hops or tunnels between like distortions shows their average, and one on another of the host's sites may differ.", "approximate_point_group": "C1", "shells": [{"nucleus": "⁸⁹Y", "count": 1, "role": "the defect's own", "place_Å": "0.14 -1.18 1.29", "from_the_nearest_atom_with_the_most_spin_Å": 2.48, "neighbours": "6 O at 2.04 to 3.06 Å", "spin_on_each_atom": {"HSE06": -0.007, "DD-PBE0": -0.006, "r²SCAN": -0.009, "PBEsol": -0.008}, "spin_in_its_sphere_in_HSE06": {"s": -0.001, "p": -0.003, "d": -0.008}, "isotropic_a_MHz": {"HSE06": 4.88, "DD-PBE0": 4.84, "r²SCAN": 5.47, "PBEsol": 5.61}, "axial_b_MHz": {"HSE06": 0.06, "DD-PBE0": 0.06, "r²SCAN": 0.11, "PBEsol": 0.1}, "principal_values_in_HSE06_MHz": [4.99, 4.84, 4.8], "axis_of_b_in_HSE06": "-0.12 0.37 0.92"}, {"nucleus": "²⁹Si", "count": 1, "role": "the defect's own", "place_Å": "-0.14 1.18 -1.29", "from_the_nearest_atom_with_the_most_spin_Å": 3.66, "neighbours": "4 O at 1.58 to 1.64 Å", "spin_on_each_atom": {"HSE06": 0.0, "DD-PBE0": 0.0, "r²SCAN": 0.0, "PBEsol": 0.0}, "isotropic_a_MHz": {"HSE06": 0.4, "DD-PBE0": 0.32, "r²SCAN": 0.84, "PBEsol": 1.87}, "axial_b_MHz": {"HSE06": -0.3, "DD-PBE0": -0.3, "r²SCAN": -0.29, "PBEsol": -0.26}, "principal_values_in_HSE06_MHz": [0.71, 0.69, -0.2], "axis_of_b_in_HSE06": "-0.50 0.84 -0.22"}, {"nucleus": "¹⁷O", "count": 1, "role": "the one with the most spin in HSE06", "place_Å": "1.77 -1.82 -0.46", "neighbours": "1 Ge at 1.80 Å and 1 Y at 2.48 Å", "spin_on_each_atom": {"HSE06": 0.926, "DD-PBE0": 0.952, "r²SCAN": 0.858, "PBEsol": 0.716}, "spin_in_its_sphere_in_HSE06": {"s": 0.012, "p": 0.726}, "isotropic_a_MHz": {"HSE06": -44.8, "DD-PBE0": -51.5, "r²SCAN": -94.9, "PBEsol": -21.5}, "core's_part_of_a_in_HSE06_MHz": 115, "axial_b_MHz": {"HSE06": -135, "DD-PBE0": -138, "r²SCAN": -126, "PBEsol": -103}, "principal_values_in_HSE06_MHz": [-314, 91.6, 88.3], "axis_of_b_in_HSE06": "0.62 -0.02 0.78", "quadrupole_coupling_eQVzz/h_MHz": {"HSE06": -14.2, "DD-PBE0": -14.7, "r²SCAN": -12.9, "PBEsol": -9.67}, "η_in_HSE06": 0.81}, {"nucleus": "¹⁷O", "count": 1, "place_Å": "1.96 -0.98 2.28", "from_the_nearest_atom_with_the_most_spin_Å": 2.87, "neighbours": "1 Ge at 1.70 Å and 1 Y at 2.08 Å", "spin_on_each_atom": {"HSE06": 0.044, "DD-PBE0": 0.029, "r²SCAN": 0.085, "PBEsol": 0.145}, "spin_in_its_sphere_in_HSE06": {"s": 0.002, "p": 0.04}, "isotropic_a_MHz": {"HSE06": -9.8, "DD-PBE0": -9.01, "r²SCAN": -15.7, "PBEsol": -9.12}, "core's_part_of_a_in_HSE06_MHz": 6.44, "axial_b_MHz": {"HSE06": -7.8, "DD-PBE0": -5.35, "r²SCAN": -14.0, "PBEsol": -21.8}, "principal_values_in_HSE06_MHz": [-25.4, -2.07, -1.93], "axis_of_b_in_HSE06": "-0.34 0.20 0.92", "quadrupole_coupling_eQVzz/h_MHz": {"HSE06": -5.84, "DD-PBE0": -5.99, "r²SCAN": -5.4, "PBEsol": -4.88}, "η_in_HSE06": 0.18}, {"nucleus": "⁷³Ge", "count": 1, "place_Å": "2.48 -3.37 -1.07", "from_the_nearest_atom_with_the_most_spin_Å": 1.8, "neighbours": "4 O at 1.73 to 1.80 Å", "spin_on_each_atom": {"HSE06": -0.008, "DD-PBE0": -0.008, "r²SCAN": -0.01, "PBEsol": -0.007}, "spin_in_its_sphere_in_HSE06": {"s": -0.006, "p": -0.014, "d": 0.006}, "isotropic_a_MHz": {"HSE06": 20.2, "DD-PBE0": 20.7, "r²SCAN": 20.0, "PBEsol": 18.4}, "axial_b_MHz": {"HSE06": 0.45, "DD-PBE0": 0.53, "r²SCAN": 0.45, "PBEsol": 0.3}, "principal_values_in_HSE06_MHz": [21.1, 19.9, 19.7], "axis_of_b_in_HSE06": "-0.53 0.80 0.28", "quadrupole_coupling_eQVzz/h_MHz": {"HSE06": -18.8, "DD-PBE0": -20.1, "r²SCAN": -15.7, "PBEsol": -11.6}, "η_in_HSE06": 0.71}, {"nucleus": "⁷³Ge", "count": 1, "place_Å": "2.62 0.53 2.72", "from_the_nearest_atom_with_the_most_spin_Å": 4.04, "neighbours": "4 O at 1.70 to 1.77 Å", "spin_on_each_atom": {"HSE06": 0.0, "DD-PBE0": 0.0, "r²SCAN": -0.001, "PBEsol": 0.0}, "spin_in_its_sphere_in_HSE06": {"d": 0.001}, "isotropic_a_MHz": {"HSE06": 1.22, "DD-PBE0": 0.79, "r²SCAN": 2.8, "PBEsol": 4.15}, "axial_b_MHz": {"HSE06": -0.07, "DD-PBE0": -0.06, "r²SCAN": -0.1, "PBEsol": -0.13}, "principal_values_in_HSE06_MHz": [1.33, 1.26, 1.07], "axis_of_b_in_HSE06": "0.50 0.87 -0.01", "quadrupole_coupling_eQVzz/h_MHz": {"HSE06": 32.5, "DD-PBE0": 33.9, "r²SCAN": 30.0, "PBEsol": 27.9}, "η_in_HSE06": 0.55}, {"nucleus": "⁷³Ge", "count": 1, "place_Å": "3.41 -5.73 0.80", "from_the_nearest_atom_with_the_most_spin_Å": 4.42, "neighbours": "4 O at 1.73 to 1.74 Å", "spin_on_each_atom": {"HSE06": 0.0, "DD-PBE0": 0.0, "r²SCAN": 0.0, "PBEsol": 0.0}, "isotropic_a_MHz": {"HSE06": 0.75, "DD-PBE0": 0.69, "r²SCAN": 1.02, "PBEsol": 1.22}, "axial_b_MHz": {"HSE06": -0.02, "DD-PBE0": -0.02, "r²SCAN": -0.03, "PBEsol": -0.03}, "principal_values_in_HSE06_MHz": [0.78, 0.76, 0.71], "quadrupole_coupling_eQVzz/h_MHz": {"HSE06": 8.01, "DD-PBE0": 8.31, "r²SCAN": 7.36, "PBEsol": 6.89}, "η_in_HSE06": 0.75}], "agreement_between_methods": {"about": "Each is against HSE06. The overlap is 1 − Σ|s − s′|/Σ(|s| + |s′|) over all atoms, and is 1 where their spins are the same. The counts and the mean are over the shells above that have a principal value of 5 MHz or more in HSE06, and the mean is of the changes' sizes, in the principal value whose axis lies nearest to that of HSE06's largest.", "DD-PBE0": {"overlap_of_the_atoms'_spins": 0.97, "shells_with_the_same_sign_of_a": "3 of 3", "same_strongest_shell": true, "mean_change_in_the_largest_principal_value_percent": 10}, "r²SCAN": {"overlap_of_the_atoms'_spins": 0.93, "shells_with_the_same_sign_of_a": "3 of 3", "same_strongest_shell": true, "mean_change_in_the_largest_principal_value_percent": 28}, "PBEsol": {"overlap_of_the_atoms'_spins": 0.8, "shells_with_the_same_sign_of_a": "3 of 3", "same_strongest_shell": true, "mean_change_in_the_largest_principal_value_percent": 48}}, "host_crystal": {"space_group": "P3_121", "primitive_cell_Å": ["4.9873 0.0000 0.0000", "-2.4936 4.3191 0.0000", "0.0000 0.0000 5.6746"], "supercell_matrix": [[0, 1, -2], [2, -1, 0], [-3, -2, 0]], "nearest_image_Å": 12.4}, "run_times": ["a rough start in PBEsol or PBEsol+U, an HSE06 relaxation, and the couplings in HSE06 and then in the three other methods, in VASP (126 atoms): 5,067 s on 16 vCPUs (Intel Xeon)."]}